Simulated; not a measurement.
{"formula": "TaO2F", "space_group": "Cc", "property": "dielectric response", "method": {"name": "r²SCAN perturbation theory, at 0 K", "program": "dft", "known_error": "In our tests against measurements, in r²SCAN, electronic permittivities under 5, in transition metals' compounds, were typically 10% off (4 crystals), and static ones over 40 were from 6 to 130% too high, the largest worst (8, mostly measured at room temperature)."}, "notes": ["The indices and the reflectance, at normal incidence, hold well below the gap and above the vibrations, and the polarisability is by Clausius and Mossotti's relation. A single permittivity is a mean over directions, and the single index and the reflectance follow from the mean electronic permittivity. The principal indices are listed lowest first, and the birefringence is their spread.", "Tensors have x along a and y in the plane of a and b, and a Born tensor is that of the atom at its site's listed position, with a row for each direction of the field. An element's sites are numbered in the structure's order.", "The listed frequencies are harmonic, at Γ and transverse, with each degenerate set given once. Stability away from Γ wasn't calculated.", "The static permittivity is for a cell that keeps its shape, so it leaves out any part from a piezoelectric strain.", "The values leave out spin–orbit coupling.", "The remaining notes are on the crystal's structure and ground state.", "In a wide-gap oxide of Ti, V, Nb, Ta, Mo or W, the gap in r²SCAN is typically 0 to 15% below the measured edge of absorption, by our tests.", "With spin–orbit coupling a gap in r²SCAN is usually too narrow, so it needn't be nearer the real one than the gap without."], "values": {"static_permittivity": 43.8, "electronic_permittivity": 3.96, "ionic_permittivity": 39.9, "refractive_index": 1.99, "principal_refractive_indices": [1.821, 1.956, 2.174], "birefringence": 0.353, "reflectance_below_the_gap": 0.109, "electronic_polarisability_Å3_per_formula_unit": 7.0, "static_permittivity_tensor": [[59.1, 0, 10.6], [0, 20.4, 0], [10.6, 0, 52.0]], "electronic_permittivity_tensor": [[4.39, 0, 0.43], [0, 3.32, 0], [0.43, 0, 4.16]], "born_charges_e": [{"site": "Ta", "mean": 7.69, "tensor": [[8.58, 0.94, 0.88], [-0.5, 6.32, 0.03], [0.89, 0.05, 8.16]]}, {"site": "O1", "mean": -2.88, "tensor": [[-2.33, 1.78, 1.59], [1.4, -2.93, -1.95], [1.58, -2.47, -3.38]]}, {"site": "O2", "mean": -3.17, "tensor": [[-5.01, -0.5, -2.88], [-0.98, -1.22, -0.74], [-2.89, -0.38, -3.27]]}, {"site": "F", "mean": -1.64, "tensor": [[-1.24, -0.7, 0.41], [-0.75, -2.17, 1.07], [0.41, 0.99, -1.51]]}], "infrared_active_frequencies_cm-1": [60, 66, 121, 143, 145, 151, 173, 199, 219, 276, 283, 313, 359, 392, 400, 430, 443, 545, 683, 694, 1041], "permittivity_that_each_adds": [2.25, 0.0, 4.31, 7.88, 3.1, 14.6, 1.12, 1.37, 0.05, 0.01, 0.5, 0.25, 0.18, 0.38, 0.0, 0.2, 0.3, 2.01, 0.92, 0.4, 0.03], "other_optical_frequencies_cm-1": [], "highest_polar_longitudinal_frequency_cm-1": 1070}, "measured": ["Measured on TaO2F (alloy, Pm-3m): static permittivity 60 (film, impedance analyser)."], "structure": {"cell": {"a": 9.372, "b": 5.57, "c": 5.584, "beta": 125.79}, "sites": [["Ta", "4a", 0, 0.2211, 0], ["O", "4a", 0.021, 0.0282, 0.7478], ["O", "4a", 0.2474, 0.2922, 0.2594], ["F", "4a", 0.4743, 0.0235, 0.7544]], "relaxed_in": "r²SCAN", "starting_structure": "a guess, made by putting other elements into another crystal's structure, and relaxing or resizing it with learned potentials"}, "ground_state": {"method": "r²SCAN", "program": "dft", "energy_above_hull_meV_per_atom": 38, "magnetic_order": "none"}, "notes_on_the_results": {"notes": ["Of the 39.9 that the ions add to the mean permittivity, 14.6 comes from the vibration at 151 cm⁻¹ (kinetic energy 54% O, 27% F and 19% Ta), 7.88 from that at 143 cm⁻¹ (65% O and 28% Ta) and 4.31 from that at 121 cm⁻¹ (67% F and 24% O). The lowest vibration that adds 0.1 or more is at 60 cm⁻¹ (49% F and 49% O), and adds 2.25. The polar vibrations' mean frequency, weighted by what each adds and taken over inverse squares, is 135 cm⁻¹.", "The lowest optical vibration's kinetic energy is 49% F and 49% O, and the highest one's 96% O.", "The remaining notes are on the crystal's structure and ground state.", "The crystal lies 38 meV per atom above another structure of this formula, one from our own calculations in space group P3_121."]}, "run_times": {"this_property": ["r²SCAN DFPT Γ-point phonons, permittivity and Born charges with their ground state (8 atoms, 72 k-points, further k-points of its own for the field's response): 15 s on 16 vCPUs (Intel Xeon).", "r²SCAN DFPT Γ-point phonons with their ground state (8 atoms, 300 k-points): 40 s on 16 vCPUs (Intel Xeon).", "Together these used 15 vCPU-minutes."]}}